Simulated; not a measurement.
{"formula": "TlYbS2", "space_group": "R-3m", "property": "effective masses", "method": {"name": "r²SCAN without spin–orbit coupling or phonons, as the bare bands' conductivity masses, averaged over each edge's carriers at 300 K", "program": "The DFT code and BoltzTraP2 26.3.1", "known_error": "Our tests don't cover masses that fail their checks, or that are from a gap under 0.1 eV."}, "notes": ["The remaining notes are on the crystal's structure and ground state.", "r²SCAN binds trivalent Yb too weakly, by about 0.6 eV for each Yb atom beyond its usual error, and divalent YbCl₂ by 0.4, in our tests against measurement. It also puts Yb's filled 4f levels too high, which narrows the gap of a compound of divalent Yb or closes it.", "Beside the open 4f shell of trivalent Ce, Eu or Yb, the gap in r²SCAN usually opens at the 4f levels, and was 4 to 8 times too narrow in our tests on five oxides.", "r²SCAN can choose the wrong magnetic order, or give one to a crystal that really has none."], "caution": "Some of these results are doubtful; see the notes after them.", "structure": {"cell": {"a": 4.004, "c": 21.864}, "sites": [["Tl", "3a", 0, 0, 0], ["Yb", "3b", 0, 0, 0.5], ["S", "6c", 0, 0, 0.2325]], "relaxed_in": "r²SCAN", "starting_structure": "a calculated one from the Materials Project"}, "values": {"electron_mass_mₑ": null, "hole_mass_mₑ": null}, "ground_state": {"method": "r²SCAN", "program": "dft", "energy_above_hull_meV_per_atom": 8, "magnetic_order": "antiferromagnetic"}, "notes_on_the_results": {"notes": ["Carrier masses, by BoltzTraP2 on the DFT code's bands in r²SCAN without spin–orbit coupling, whose gap is 0.06 eV. They are averaged over the carriers in all of a band edge's valleys at 300 K, with one relaxation time, and over magnetic domains. The figures in these notes are only a guide, and aren't given as values.", "Electrons: 4.71 mₑ in the ab plane and 12.2 along c, with a harmonic mean of 5.92. Their density-of-states mass, with all bands and valleys, is 9.55 mₑ. At the edge's own wavevector, the next band of its spin lies 3.20 eV higher. Among the states within 0.1 eV of the edge, that vertical distance falls to about 2.46 eV.", "Holes: 1.49 mₑ in the ab plane and 1.25 along c, with a harmonic mean of 1.40. Their density-of-states mass, with all bands and valleys, is 1.92 mₑ. At the edge's own wavevector, the next band of its spin lies 0.29 eV lower. Among the states within 0.1 eV of the edge, that vertical distance falls to zero.", "The magnetic cell is twice as large as the crystal's primitive cell. That folds the bands, so the next band can be the same one, brought from another wavevector.", "With a gap under 0.1 eV the masses are unsure, since a slight error in the levels could close it, or change a light mass greatly."]}, "run_times": {"this_property": ["r²SCAN single point with band energies, 6 runs (8 atoms, 1,568 k-points, spin-polarised): from 95 s (bands at 80 k-points) to 3.2 min (bands at 320 k-points) on 16 vCPUs, summing to 12 min.", "BoltzTraP2, band interpolation and Boltzmann transport (8 atoms, 8 bands, 581 irreducible k-points): 7 s on 4 vCPUs (AMD EPYC).", "Together these used 3.2 vCPU-hours."]}}